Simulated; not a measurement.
{"formula": "Cr2P", "space_group": "P-62m", "property": "electric field gradients and quadrupole couplings", "method": {"name": "r²SCAN", "program": "dft", "known_error": "In our tests on 74 crystals, none a known magnet or with a U, 83 quadrupole couplings lay typically 10% from the measured ones, but small ones can be far off, and in four salts with nearly degenerate d orbitals Fe's Mössbauer splittings were mostly 1.6 to 3 times too large."}, "notes": ["The gradients are for atoms at rest. Vzz is the tensor's principal value of largest size. A coupling is the size of eQVzz/h, for the isotope's tabulated quadrupole moment Q (Stone, IAEA, INDC(NDS)-0833, 2021). A site's number counts its element's sites in the structure's order.", "The gradients are those of the magnetic state, whose order, uneven filling of the orbitals or slight distortion can give a site a gradient or an asymmetry that the structure's symmetry forbids. Where it makes a site's atoms differ, the largest is given. An NQR line leaves out the hyperfine field of that order, which would split it.", "The remaining notes are on the crystal's structure and ground state.", "r²SCAN can give a metal moments that are too large, or that the real one lacks, and can choose the wrong order.", "r²SCAN's large moments on Cr made several metals' volumes over 5% too large in our tests."], "caution": "Some of these results are doubtful; see the notes after them.", "values": {"sites": {"Cr1": {"Vzz_1e21_V_per_m2": 2.32, "asymmetry": 0.84, "Vzz_axis": "at right angles to c", "isotope": "53Cr", "quadrupole_coupling_size_MHz": 8.43, "highest_NQR_line_MHz": 4.68}, "Cr2": {"Vzz_1e21_V_per_m2": 2.27, "asymmetry": 0.44, "Vzz_axis": "along c", "isotope": "53Cr", "quadrupole_coupling_size_MHz": 8.23, "highest_NQR_line_MHz": 4.25}, "P1": {"Vzz_1e21_V_per_m2": -2.65, "asymmetry": 0.0}, "P2": {"Vzz_1e21_V_per_m2": 1.06, "asymmetry": 0.0}}}, "structure": {"cell": {"a": 6.232, "c": 3.53}, "sites": [["Cr", "3f", 0.3977, 0, 0], ["Cr", "3g", 0.7491, 0, 0.5], ["P", "1a", 0, 0, 0], ["P", "2d", "1/3", "2/3", 0.5]], "relaxed_in": "r²SCAN", "starting_structure": "a calculated one from the Alexandria database"}, "ground_state": {"method": "r²SCAN", "program": "dft", "energy_above_hull_meV_per_atom": 0, "magnetic_order": "ferrimagnetic"}, "notes_on_the_results": {"notes": ["By Löwdin's projections, Cr1's d orbitals hold 5.05 electrons, and dxy + dx²−y² − (dxz + dyz)/2 − dz² is +0.06, with z along the axis of Vzz; Cr2's d orbitals hold 5.25 electrons, and dxy + dx²−y² − (dxz + dyz)/2 − dz² is +0.03, with z along the axis of Vzz. These counts move charge from anions to cations, so they compare only between sites with like neighbours, and to about 0.03 electron. A positive imbalance makes Vzz more positive, but uneven p orbitals, which aren't counted, often outweigh it.", "At P1 and P2, a coarser mesh of k-points may change the gradient by up to a quarter, or by 0.04 × 10²¹ V/m² where it is small.", "Where the asymmetry is near 1, Vzz's sign and axis say little."]}, "run_times": {"this_property": ["r²SCAN single point with electric field gradients, 2 runs (9 atoms, spin-polarised): 44 s (1,800 k-points) and 91 s (3,887 k-points) on 16 vCPUs (AMD EPYC).", "r²SCAN single point (9 atoms, 896 k-points, spin-polarised): 1.8 min on 4 vCPUs (AMD EPYC).", "Together these used 43 vCPU-minutes."]}}